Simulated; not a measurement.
{"conductor": "Al (fcc)", "boundary": "Σ33 (441)[1-10] symmetric tilt boundary", "disorientation_deg": 20.1, "series": ["The resistance of grain boundaries in Al (fcc): symmetric tilt about [1-10]", "The resistance of the Σ33 (441)[1-10] symmetric tilt boundary in cubic conductors"], "method": "Landauer transmission at zero bias between two semi-infinite perfect crystals, from plane-wave PAW DFT in our DFT code, in r²SCAN, PBEsol and LAK (the meta-GGA of Lebeda, Aschebrock and Kümmel), all on one structure. The junction's potential comes from a slab of 144 atoms, with about 15 Å or more of each crystal, k-points that span 38 Å or more, a Gaussian smearing of 0.1 eV and no search for lower electronic states. Each crystal's potential comes from a bulk run of its own. The plane waves fade out smoothly around 300 eV in r²SCAN, 300 eV in PBEsol and 570 eV in LAK. The conductance per area, G, is averaged over the electrons' energies at 300 K, with the atoms at rest, and is summed over 551 inequivalent k-points in r²SCAN, which the program refined. With G₁ and G₂ the perfect crystals' ballistic conductances, the specific resistance is 1/G − (1/G₁ + 1/G₂)/2, a formula that takes the arriving electrons' directions to be randomised. 1 fΩ m² is 10⁻¹⁵ Ω m². In r²SCAN, PBEsol and LAK we left out the program's second self-consistent run, at 300 K and on refined k-points.", "structure_found_by": "The clean boundary is flat, ordered and at 0 K. 1,148 trials on interatomic potentials, ranked by the learned potential PET-MAD, proposed its forms. r²SCAN relaxed the best in a periodic bicrystal, whose boundaries are about 14 Å apart, and this is the lowest that ended soundly, or the simplest that ties with it. It was then set between two perfect crystals at r²SCAN's lattice, which were held at the offset of that bicrystal's grains, and r²SCAN relaxed the 21 Å between them again, in a slab with about 7 Å or more of each.", "tests": "On 15 ordered grain boundaries in 11 conductors, 25 Å of each crystal in the slab changed the resistance by at most 0.5%. Relaxing a region about 10 Å thicker around each of those boundaries changed its resistance by at most 2%. As a second code, SIESTA with TBtrans repeated 200 of our smaller ordered boundaries in PBEsol, on the same structures and by the same formula. Of those, 95 had a guest, and 183 were drawn at random. It gave no result on 2 more. Our DFT code's whole resistance differed from SIESTA's by a median 1.3%, and by at most 20%.", "lab_check": "This method missed its lab check. As a share of what measured polycrystals show for each boundary crossed, which is itself uncertain by up to twofold, the median resistance of clean coincidence boundaries was about 90% in Al, 20% in Cu and 20% in Ni. Against less certain measurements it was about 50% in Au and 80% in Mo. Aluminium's coherent twin resisted 9 times as much as in its one measurement, in each of two programs. Earlier studies by this method missed too, as real boundaries in bulk metals resisted more than the calculated ones.", "results": {"r²SCAN": {"specific_resistance_fOhm_m2": 0.337, "conductance_per_fOhm_m2": 0.9373, "perfect_crystal's_ballistic_conductance_per_fOhm_m2": 1.37, "percent_of_channels_reflected": 31.5, "program's_estimate_of_the_k_sum's_error_in_the_conductance_percent": 0.5}, "PBEsol": {"specific_resistance_fOhm_m2": 0.303, "conductance_per_fOhm_m2": 1.01, "perfect_crystal's_ballistic_conductance_per_fOhm_m2": 1.45, "percent_of_channels_reflected": 30.6, "program's_estimate_of_the_k_sum's_error_in_the_conductance_percent": 0.6}, "LAK": {"specific_resistance_fOhm_m2": 0.343, "conductance_per_fOhm_m2": 0.9186, "perfect_crystal's_ballistic_conductance_per_fOhm_m2": 1.34, "percent_of_channels_reflected": 31.5, "program's_estimate_of_the_k_sum's_error_in_the_conductance_percent": 0.6}}, "range_across_methods_as_percent_of_their_mean": 12.2, "resistivity_that_one_such_boundary_across_a_line_every_10_nm_would_add_uOhm_cm": {"r²SCAN": 3.37, "PBEsol": 3.03, "LAK": 3.43}, "copper_calculated_likewise": {"boundary": "Σ33 (441)[1-10] symmetric tilt boundary", "specific_resistance_fOhm_m2": {"r²SCAN": 0.216, "PBEsol": 0.214, "LAK": 0.224}, "this_boundary's_over_that": {"r²SCAN": 1.6, "PBEsol": 1.4, "LAK": 1.5}}, "the_boundary": {"about": "In r²SCAN, for the clean boundary in the periodic bicrystal. A bond joins atoms within 3.41 Å. An atom is disturbed if its neighbours lie, as a root mean square, over a tenth of the shortest bond from their places in either grain.", "lattice_constants_A": [3.995, 3.995, 3.995], "energy_J_m2": 0.59, "excess_volume_A3_per_A2": 0.36, "repeat's_area_A2": 45.8, "the_boundary's_plane_is": "a glide plane", "disturbed_atoms_per_nm2": 26.2, "net_bonds_missing_per_nm2": 13.1, "shortest_distances_A": {"bicrystal": {"Al–Al": 2.58}, "bulk": {"Al–Al": 2.82}}}, "its_electrons": {"method": "r²SCAN", "percent_reflected_at_0.15_eV_below_the_Fermi_level_at_it_and_0.15_eV_above": [31, 31, 32]}, "structure": {"repeat_in_the_plane_A": [[2.8246, 0.0, 0.0], [0.0, 16.2264, 0.0]], "lower_crystal": {"fills_the_heights_below_A": 3.659, "vectors_A": [[-2.8246, 0.0, 0.0], [0.0, -16.2264, 0.0], [1.4123, 6.1464, 0.3477]], "atoms_A": [["Al", 0.0, 4.057, 6.962]]}, "atoms_between_A": [["Al", 1.412, 13.649, 3.831], ["Al", 0.0, 3.569, 4.189], ["Al", 1.412, 9.713, 4.543], ["Al", 0.0, 15.861, 4.878], ["Al", 1.412, 5.786, 5.22], ["Al", 0.0, 11.919, 5.582], ["Al", 1.412, 1.856, 5.923], ["Al", 0.0, 8.005, 6.281], ["Al", 1.412, 14.128, 6.601], ["Al", 0.0, 4.072, 6.969], ["Al", 1.412, 10.22, 7.334], ["Al", 0.0, 0.138, 7.636], ["Al", 1.412, 6.272, 7.988], ["Al", 0.0, 12.416, 8.386], ["Al", 1.412, 2.374, 8.697], ["Al", 0.0, 8.515, 9.057], ["Al", 1.412, 14.615, 9.326], ["Al", 0.0, 4.56, 9.791], ["Al", 1.412, 10.742, 10.149], ["Al", 0.0, 0.663, 10.382], ["Al", 1.412, 6.766, 10.714], ["Al", 0.0, 12.876, 11.269], ["Al", 1.412, 2.842, 11.533], ["Al", 0.0, 9.102, 11.862], ["Al", 1.412, 15.135, 11.967], ["Al", 0.0, 4.934, 12.696], ["Al", 0.0, 1.117, 13.195], ["Al", 1.412, 11.324, 13.244], ["Al", 1.412, 7.207, 13.309], ["Al", 1.412, 15.32, 14.54], ["Al", 1.412, 3.211, 14.606], ["Al", 0.0, 9.231, 14.655], ["Al", 0.0, 13.047, 15.154], ["Al", 1.412, 7.021, 15.883], ["Al", 0.0, 0.989, 15.988], ["Al", 1.412, 10.955, 16.316], ["Al", 0.0, 4.763, 16.58], ["Al", 1.412, 14.879, 17.136], ["Al", 0.0, 8.776, 17.468], ["Al", 1.412, 2.629, 17.7], ["Al", 0.0, 12.673, 18.058], ["Al", 1.412, 6.502, 18.524], ["Al", 0.0, 0.402, 18.792], ["Al", 1.412, 10.487, 19.153], ["Al", 0.0, 4.303, 19.463], ["Al", 1.412, 14.386, 19.861], ["Al", 0.0, 8.251, 20.214], ["Al", 1.412, 2.107, 20.516], ["Al", 0.0, 12.185, 20.88], ["Al", 1.412, 6.015, 21.249], ["Al", 0.0, 16.118, 21.568], ["Al", 1.412, 9.97, 21.926], ["Al", 0.0, 3.806, 22.268], ["Al", 1.412, 13.899, 22.63], ["Al", 0.0, 7.748, 22.971], ["Al", 1.412, 1.6, 23.307], ["Al", 0.0, 11.682, 23.661], ["Al", 1.412, 5.536, 24.019]], "upper_crystal": {"fills_the_heights_above_A": 24.19, "vectors_A": [[2.8246, 0.0, 0.0], [0.0, 16.2264, 0.0], [-1.4123, -6.1464, 0.3477]], "atoms_A": [["Al", 0.0, 12.17, 20.887]]}}, "run_times": ["r²SCAN relaxation between two leads, in our DFT code (98 atoms): 14 s on one H100.", "r²SCAN transmission in our DFT code (144 atoms): 65 s on one H100.", "PBEsol transmission in our DFT code (144 atoms): 59 s on one H100.", "LAK transmission in our DFT code (144 atoms): 71 s on one H100."]}